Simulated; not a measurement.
{"formula": "SiC", "space_group": "P6_3mc", "property": "self-trapping of a carrier as a small polaron", "of": {"carrier": "hole"}, "method": {"name": "r²SCAN supercell at one k-point, searched from several distortions in PBEsol, with the carrier's self-interaction avoided by taking its energy from an orbital of the distorted, neutral cell and its forces from a run with a twentieth of it", "program": "VASP 6.6.1, with our DFT code for the permittivities", "known_error": "In 34 cases in oxides and halides, of which only three were free holes, it agreed with measurement on whether a carrier traps itself."}, "notes": ["A starting distortion around a single atom was calculated for C, and for no other element.", "The remaining notes are on the crystal's structure and ground state.", "A crystal with this formula and space group has been made, but this one began from another, predicted structure, and needn't have the same arrangement of atoms.", "The gap in r²SCAN is typically 20 to 30% too narrow, by our tests."], "caution": "The crystal's structure or ground state is in some doubt; see the notes after the results.", "structure": {"cell": {"a": 3.078, "c": 10.076}, "sites": [["Si", "2a", 0, 0, 0], ["Si", "2b", "1/3", "2/3", 0.2501], ["C", "2a", 0, 0, 0.1874], ["C", "2b", "1/3", "2/3", 0.4381]], "relaxed_in": "r²SCAN", "starting_structure": "a calculated one from the Alexandria database"}, "values": {"trapping_energy_eV": 0.0}, "ground_state": {"method": "r²SCAN", "program": "our DFT code", "energy_above_hull_meV_per_atom": 0, "magnetic_order": "none"}, "notes_on_the_results": {"notes": ["The supercell has 96 atoms, and its images lie 10.1 Å apart. In that cell, at one mean-value k-point, away from Γ, VASP relaxed two starting distortions with PBEsol, in which none bound the hole, and then the likeliest of them with r²SCAN. In r²SCAN, at that k-point, the undistorted cell's highest filled orbital is 86% on C and 14% on Si, counting only what lies within spheres about the atoms.", "No self-trapped hole was found. From the likeliest starting structure it spread too far to count as localised in both functionals, even when the forces that it exerts on the atoms were artificially increased. So the trapping energy is given as 0. A large polaron, wider than the cell, isn't ruled out.", "The remaining notes are on the crystal's structure and ground state.", "Another structure of this formula is level with the crystal within the error of its estimate. The estimate rests on a stored DFT result in VASP's r²SCAN, shifted by a fit to the scale of our DFT code's r²SCAN. Only the shift depends on a structure that a learned potential relaxed."]}, "run_times": {"this_property": ["Our DFT code, r²SCAN single point (8 atoms, 192 k-points): 10 s on 4 vCPUs (Intel Xeon).", "Our DFT code, r²SCAN DFPT Γ-point phonons, permittivity and Born charges with their ground state (8 atoms, 192 k-points, 192-point k-mesh for the density and further k-points of its own for the field's response): 13 s on 16 vCPUs (Intel Xeon)."]}}